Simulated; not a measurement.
{"formula": "RbKS", "space_group": "Pnma", "property": "point defect", "of": {"defect": "interstitial K"}, "method": {"name": "HSE06 supercell at one k-point, with the atoms held where r²SCAN+rVV10 left them after a search in PBEsol, and corrected for its size", "program": "VASP 6.6.1, with our DFT code for the band gap and the permittivities, and pydefect 0.10.1 for the correction"}, "notes": ["Charges from +1 to −1 were calculated, in a supercell of 48 atoms whose images lie 12.4 Å apart. There, at one mean-value k-point, away from Γ, VASP relaxed six defect structures with PBEsol, and then, with r²SCAN+rVV10, the best at each charge that the defect held. A relaxation stops, often at its first step in the second functional, once it is predicted to gain under 4 meV more in the first or 8 meV in the second, and that gain is counted. One that runs out of steps may have up to 50 meV left. The size correction (after Kumagai and Oba) uses a static permittivity of 7.3 to 8.0 by axis.", "Only its likeliest places were calculated, so a lower one may have been missed. Only the nearest neighbours are listed, so longer bonds may be left out.", "The remaining notes are on the crystal's structure and ground state.", "The gap in r²SCAN+rVV10 is typically 20 to 30% too narrow, by our tests."], "caution": "Some of these results are doubtful; see the notes after them.", "values": {"host_band_gap_eV": 3.41, "stable_charges": [1, 0], "transition_levels": [{"charges": "+1/0", "above_valence_band_eV": 3.33, "below_conduction_band_eV": 0.07, "kind": "shallow donor"}]}, "structure": {"cell": {"a": 8.135, "b": 4.977, "c": 9.38}, "sites": [["Rb", "4c", 0.0209, 0.25, 0.1821], ["K", "4c", 0.1502, 0.25, 0.576], ["S", "4c", 0.2635, 0.25, 0.8923]], "relaxed_in": "r²SCAN+rVV10", "starting_structure": "a calculated one from the Materials Project"}, "ground_state": {"method": "r²SCAN+rVV10", "program": "our DFT code", "energy_above_hull_meV_per_atom": 0, "magnetic_order": "none"}, "notes_on_the_results": {"notes": ["VASP then ran HSE06 on two of the defect's structures and on the perfect cell, with the atoms held. Those are the states that were stable in r²SCAN or might become so, and the hybrid hasn't tested any other charge. The valence-band top is the perfect cell's highest level, moved by r²SCAN's step from its k-point to the true top, and the gap of 3.4 eV is HSE06's by our DFT code.", "As the Fermi level rises through the gap, the defect's charge goes from +1 to 0. (+1/0) is shallow: no deeper state of its electron was found, and a hydrogen-like model with a calculated band mass of 0.32 free-electron masses binds it by roughly 0.075 eV. No negative state was found to be stable in the gap.", "Counting from the valence-band top, the study from r²SCAN+rVV10's energies, in the same gap, has (+1/0) shallow, about 0.075 eV from the conduction-band bottom by a hydrogen-like model.", "At a charge of +1, it has 1 K at 2.84 Å, 4 S at 2.95 to 3.19 Å and 3 Rb at 3.08 to 3.16 Å.", "In HSE06 some of the charge is in a band at a charge of 0, so that state is left out.", "These further numbers aren't settled. A state at a charge of 0 isn't counted, since some of the charge is in a band. If it is counted, then by HSE06's own states, at +1 and 0, (+1/0) lies 0.15 eV inside the conduction band. The energy of so spread an electron depends on the cell. At its one k-point, the perfect crystal's lowest empty level lies 0.51 eV above the conduction-band bottom, and the electron gains up to 0.09 eV by exchange with itself.", "A shallow level's depth isn't the hybrid's own, since the model takes its mass and permittivity from the study in r²SCAN. HSE06 often makes so wide a gap too narrow, by a few tenths of an eV or, in the widest, by over 2 eV, so levels may lie further from one edge or both than is given, and one just inside the true gap may be missed.", "The remaining notes are on the crystal's structure and ground state.", "Learned potentials relaxed some other structures of this formula and put them higher, and DFT didn't calculate them, so one may still be lower."], "on_the_method": {"known_error": "This sort of defect wasn't checked systematically, but donors' levels deeper than 0.1 eV were 0.3 eV from measured ones on average, and anion vacancies' 0.5 eV."}}, "run_times": {"this_property": ["Our DFT code, r²SCAN single point, 2 runs (12 atoms): 12 s (24 k-points) and 26 s (108 k-points) on 4 vCPUs (AMD EPYC).", "Our DFT code, r²SCAN single point with band energies (12 atoms, 24 k-points, bands at 54 k-points): 8 s on 16 vCPUs (AMD EPYC).", "Our DFT code, r²SCAN single point with band energies (12 atoms, 24 k-points, bands at 4 k-points): 13 s on 4 vCPUs (AMD EPYC).", "Our DFT code, HSE06 single point (12 atoms, 45 k-points): 69 s on 16 vCPUs (AMD EPYC).", "Our DFT code, r²SCAN single point with band energies (12 atoms, 54 k-points, bands at 4 k-points): 10 s on 4 vCPUs (AMD EPYC).", "Our DFT code, r²SCAN DFPT Γ-point phonons, permittivity and Born charges with their ground state (12 atoms, 54 k-points, further k-points of its own for the field's response): 37 s on 16 vCPUs (AMD EPYC).", "pydefect, finite-size charge corrections, 7 runs: 2 to 3 s each on 4 vCPUs (AMD EPYC), summing to 17 s.", "Its runs, timed or not, include those on the perfect crystal, and the semilocal search for the defect's structures."]}}